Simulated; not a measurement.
{"formula": "LiAg2VS4", "space_group": "I-42m", "property": "effective masses", "method": {"name": "r²SCAN without spin–orbit coupling or phonons, as the bare bands' conductivity masses, averaged over each edge's carriers at 300 K", "program": "The DFT code and BoltzTraP2 26.3.1"}, "notes": ["A carrier's mass is the harmonic mean over directions.", "The distance to the next band is the least at one k-point, among the states within 0.1 eV of the edge.", "Coordinates of k are in the reciprocal axes of the conventional cell.", "The remaining notes are on the crystal's structure and ground state.", "r²SCAN puts Cu's and Ag's filled d levels too high, so such a compound's gap is typically 0.6 to 1.1 eV too narrow, and can close."], "caution": "Some of these results are doubtful; see the notes after them.", "structure": {"cell": {"a": 5.62, "c": 10.996}, "sites": [["Li", "2a", 0, 0, 0], ["Ag", "4d", 0, 0.5, 0.25], ["V", "2b", 0, 0, 0.5], ["S", "8i", 0.2255, 0.2255, 0.3896]], "relaxed_in": "r²SCAN", "starting_structure": "a calculated one from the Alexandria database"}, "values": {"electron_mass_mₑ": 0.68, "electron_masses_by_direction_mₑ": {"in the ab plane": 0.75, "along c": 0.57}, "electron_density_of_states_mass_mₑ": 0.63, "effective_density_of_conduction_states_at_300_K_per_cm3": 1.3e+19, "conduction_bottom_at": "zone-boundary point k = (0, 0, 1)", "distance_to_the_next_conduction_band_eV": 0.65, "hole_mass_mₑ": 1.8, "hole_masses_by_direction_mₑ": {"in the ab plane": 1.2, "along c": 47}, "hole_density_of_states_mass_mₑ": 3.9, "effective_density_of_valence_states_at_300_K_per_cm3": 1.9e+20, "valence_top_at": "zone-boundary point k = (0.5, 0.5, 0)", "distance_to_the_next_valence_band_eV": 0.3}, "ground_state": {"method": "r²SCAN", "program": "dft", "energy_above_hull_meV_per_atom": 7, "magnetic_order": "none"}, "notes_on_the_results": {"notes": ["The gap of these bands, 0.55 eV, is well under HSE06's with spin–orbit coupling, 1.14, so their edges may be other states than the real ones, or have other shapes."], "on_the_method": {"known_error": "These bands' gap is far from HSE06's, which our tests don't cover, and a light band's mass can then be off by a factor of two or more."}}, "run_times": {"this_property": ["r²SCAN single point with band energies (8 atoms, 147 k-points, bands at 38 k-points): 14 s on 4 vCPUs (Intel Xeon).", "r²SCAN single point with band energies, 4 runs (8 atoms, 147 k-points): from 9 s (bands at 320 k-points) to 15 s (bands at 182 k-points) on 16 vCPUs (Intel Xeon), summing to 46 s.", "BoltzTraP2, band interpolation and Boltzmann transport (8 atoms, 3 bands, 404 irreducible k-points): 4 s on 4 vCPUs (AMD EPYC).", "Together these used 13 vCPU-minutes."]}}